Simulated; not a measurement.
{"step": "ring-C6* → chain-C6*", "abbreviations": {"ring-C6": "a ring of bare carbon atoms, C6", "chain-C6": "a chain of bare carbon atoms, C6"}, "face": "Ir(211)", "about": "Part of a survey of atoms and small clusters of C, B, Si and P, some with N or O, which a precursor or co-reactant might leave in the thermal atomic layer deposition of Ir on itself. The slab was cut from the crystal at rev-vdW-DF2's lattice (a = 3.859 Å), and is 8.5 Å thick, with its lowest 50% of atoms held. It has (111) terraces three atoms wide, between (100) steps. In rev-vdW-DF2's tests of this slab with Cl, CO and an adatom, a finer k-mesh than the energies' moved an energy of adsorption by up to 0.008 eV (0.4%), a wider cell (where the site was the same) by 0.009 eV (0.5%), and more held layers by 0.02 eV (1.2%), where the percentages are of those energies' mean size.", "method": "Plane-wave PAW DFT in our DFT code. rev-vdW-DF2 made the structures and vibrations, from starts that learned potentials proposed, and r²SCAN+rVV10, optB88-vdW and RPBE are single points on those structures. optB88-vdW is close kin to rev-vdW-DF2, so their agreement shows little, and RPBE has no dispersion, so it binds large fragments too weakly. A star marks what is adsorbed. Each fragment is alone in its cell on a clean face, where a film that grows is crowded and rough. Energies are electronic, with no zero-point energy unless they say so. The slab is Ir72, with its lowest 36 atoms held, in a cell of 1.09 nm² by 22.5 Å, with a dipole correction. Its k-mesh is 2×2 shifted for structures and 3×3 shifted for energies, which are extrapolated from a Gaussian smearing of 0.2 eV. Each energy had a search for lower electronic states. rev-vdW-DF2's also tested for a magnet, and the other methods have spin only where it found one. Wavenumbers are with the slab held still, so by the reduced mass the stretch of a bond to one of its atoms is too low, by up to about half where that atom is much the lighter. Reactants and products are each at their lowest found, and apart, from runs that aren't among those timed here. Atoms count as bonded within 1.22 times the sum of their covalent radii plus 0.1 Å, and hollows of different stacking aren't told apart.", "search": "The learned potential PET-MAD began 18 scans and 40 guesses with the bonds half made, and refined the lowest, which it also tried at 24 other places. Another learned potential climbed from 32 copies of the lowest tops. DFT tried 4 of the lowest paths, and a lower one may exist. Moves between sites and conformers are taken to be faster than the step. One calculator jumped between all these structures, which is the likely cause of any warning on its trajectory's energy.", "known_errors": ["Against 15 barriers of small molecules on Ru, Rh, Ir and NiAl, derived from measurements (three are those of functionals that match molecular beams, one of them RPBE), the mean absolute error was 0.41 eV (46% of the mean size) in rev-vdW-DF2, 0.50 (55%) in r²SCAN+rVV10, 0.35 (39%) in optB88-vdW and 0.16 (18%) in RPBE. On average rev-vdW-DF2 put the 7 from the gas 0.56 eV (77%) too low, the 5 splittings on the surface 0.29 eV (31%) too low and the 3 recombinations 0.28 eV (22%) too high. In rev-vdW-DF2, 29 differences between them of over 0.2 eV (0.87 on average) were 58% off, and 86% had the right sign. So rev-vdW-DF2 missed our pass mark (0.2 eV and 25%, with differences under 50% off and 85% right in sign). RPBE met it. Trends between faces are barely tested. No measured case had a halogen, a precursor or a large ligand, or was on Mo or a silicide.", "No measured case had B, Si, P, a bare cluster or a C–C scission, and the error in an energy of formation grows with each atom.", "A random 162 steps were searched again on PET-MAD alone, about three times as hard and from another seed. In rev-vdW-DF2 its top was over 0.1 eV lower (about 14% of a typical barrier) in 24, and that much higher in 11. Only 10 of the lower ones were converged saddles that lead to the products, and those were at most 0.5 eV lower.", "As a test of the program alone, VASP made r²SCAN+rVV10 single points on the same structures for 1099 steps of smaller fragments without spin. Its barriers differed from our DFT code's by a mean 0.004 eV (0.6% of their mean size), and by at most 0.03."], "outcome": "The top is a saddle that was converged on DFT's forces, with a negative curvature along its mode. DFT relaxations from its two sides gave the structures before and after it. Those could stop at 0.05 eV/Å, so either may be a shelf and no true minimum.", "top_above_the_reactants_eV": {"rev-vdW-DF2": 0.84, "r²SCAN+rVV10": 0.85, "optB88-vdW": 0.9, "RPBE": 0.76, "range": "0.14 eV, 17% of their mean size (0.06 eV without RPBE)"}, "reaction_energy_eV": {"rev-vdW-DF2": -1.35, "r²SCAN+rVV10": -1.55, "optB88-vdW": -1.16, "RPBE": -1.23, "range": "0.39 eV, 29% of their mean size (0.39 eV without RPBE)", "signs": "agree"}, "rates": {"about": "By transition-state theory, at kT/h over the highest in free energy of the top and the two sides, with no tunnelling, diffusion or count of equivalent paths. Where two fragments meet, a constant is per site, and is to be multiplied by both coverages. The adsorbate's atoms vibrate harmonically on a rigid slab, with imaginary modes and those under 50 cm⁻¹ raised to that, which understates the entropy of what is loosely bound.", "°C": [200, 300, 400], "forward": {"rev-vdW-DF2_zero_point_change_to_the_top_eV": -0.07, "rev-vdW-DF2_prefactor_over_the_top_at_300_°C_per_s": "9.1e+12", "log10_rate_constant_per_s": {"rev-vdW-DF2": [4.7, 6.2, 7.2], "r²SCAN+rVV10": [4.6, 6.1, 7.2], "optB88-vdW": [4.1, 5.7, 6.8], "RPBE": [5.5, 6.9, 7.8], "range": [1.4, 1.2, 1.0], "range_without_RPBE": [0.6, 0.5, 0.4]}}, "backward": {"rev-vdW-DF2_zero_point_change_to_the_top_eV": -0.03, "rev-vdW-DF2_prefactor_over_the_top_at_300_°C_per_s": "8.7e+12", "log10_rate_constant_per_s": {"rev-vdW-DF2": [-10.1, -6.1, -3.2], "r²SCAN+rVV10": [-12.4, -7.9, -4.8], "optB88-vdW": [-8.7, -4.9, -2.2], "RPBE": [-8.0, -4.3, -1.7], "range": [4.4, 3.6, 3.1], "range_without_RPBE": [3.7, 3.0, 2.6]}}}, "in_rev-vdW-DF2": {"apart": {"ring-C6*": "C to 2 Ir (×4); C to 1 Ir (×2)", "chain-C6*": "C to 4 Ir; C to 2 Ir (×5)"}, "along_the_path": {"before": {"eV_against_the_top_on_the_structures_mesh": -0.81, "parting_C5–C6_Å": 1.41, "bonded": "C to 1 Ir (×2); C to 2 Ir (×4)"}, "top": {"eV_against_the_top_on_the_structures_mesh": 0.0, "parting_C5–C6_Å": 1.89, "bonded": "C to 1 Ir; C to 2 Ir (×5)"}, "after": {"eV_against_the_top_on_the_structures_mesh": -0.35, "parting_C5–C6_Å": 2.45, "bonded": "C to 1 Ir; C to 2 Ir (×5)"}}, "at_the_top": {"bonds_to_the_slab_Å": {"C1–Ir(s)": [2.02], "C2–Ir(s)": [2.18, 2.3], "C3–Ir(s)": [2.12, 2.16], "C4–Ir(s)": [2.04, 2.18], "C5–Ir(s)": [1.98, 2.14], "C6–Ir(s)": [2.01, 2.16]}, "own_bonds_Å": {"C1–C2": 1.44, "C2–C3": 1.51, "C3–C4": 1.47, "C4–C5": 1.43, "C1–C6": 1.36, "C5–C6": 1.89}, "bader_charge_e": -1.19, "bader_charges_e": {"C1": -0.2, "C2": -0.12, "C3": -0.18, "C4": -0.18, "C5": -0.26, "C6": -0.25}, "work_function_eV": {"clean": 5.53, "with_it": 5.54}, "d_band_centre_of_the_bonded_atoms_when_clean_eV": -2.1, "largest_move_of_a_slab_atom_Å": 0.34, "wavenumbers_cm-1": "354i 244 309 320 371 390 430 455 518 544 567 606 777 846 960 981 1180 1350", "structure_Å": "C1 0.00 0.00 1.74; C2 1.27 -0.14 1.09; C3 1.75 1.20 0.58; C4 0.74 2.26 0.49; C5 -0.68 2.14 0.36; C6 -1.14 0.69 1.47; Ir(s) -0.64 -0.82 0.01; Ir(s) 1.71 -2.06 0.14; Ir(s) 0.91 1.20 -1.40; Ir(s) 3.38 1.99 -0.53; Ir(s) 1.27 3.89 -0.62; Ir(s) -1.24 3.04 -1.32; Ir(s) -2.60 1.22 0.21"}}, "run_times": ["a search for a fragment's poses with the learned potential PET-MAD (78 atoms): 351 s on 16 vCPUs (AMD EPYC).", "a search for a step's saddles with the learned potential PET-MAD (78 atoms): 360 s on 16 vCPUs (AMD EPYC).", "rev-vdW-DF2 search for a saddle and its ends in our DFT code, with the learned potential PET-MAD choosing the steps, 2 runs (78 atoms): 361 to 2,365 s each on 16 vCPUs (AMD EPYC, Intel Xeon).", "rev-vdW-DF2 relaxation of a slab in our DFT code (72 atoms): 37 s on 16 vCPUs (AMD EPYC).", "rev-vdW-DF2 single point on a slab in our DFT code, with a search for lower electronic states, 3 runs (72 to 78 atoms): 26 to 578 s each on 16 vCPUs (AMD EPYC, Intel Xeon).", "r²SCAN+rVV10 single point on a slab in our DFT code, with a search for lower electronic states, 2 runs (72 to 78 atoms): 165 to 215 s each on 16 vCPUs (AMD EPYC).", "optB88-vdW single point on a slab in our DFT code, with a search for lower electronic states, 2 runs (72 to 78 atoms): 40 to 56 s each on 16 vCPUs (AMD EPYC).", "RPBE single point on a slab in our DFT code, with a search for lower electronic states, 2 runs (72 to 78 atoms): 33 to 47 s each on 16 vCPUs (AMD EPYC).", "searches for saddles and their ends with a learned potential, and not DFT (78 atoms): 15 s on one shared H100.", "rev-vdW-DF2 force constants of an adsorbate by finite differences in our DFT code (78 atoms): 636 s on 16 vCPUs (AMD EPYC)."]}